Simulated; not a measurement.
{"formula": "C6H4Ag2N8", "space_group": "Pna2_1", "property": "point defect", "of": {"defect": "P on N's site", "site": ["N", "4a", 0.1491, 0.2803, 0.4725]}, "method": {"name": "HSE06 supercell at one k-point, with the atoms held where r²SCAN+rVV10 left them after a search in PBEsol, and corrected for its size", "program": "VASP 6.6.1, with our DFT code for the band gap and the permittivities, and pydefect 0.10.1 for the correction", "known_error": "This sort of defect wasn't checked systematically, but donors' levels deeper than 0.1 eV were 0.3 eV from measured ones on average, and anion vacancies' 0.5 eV; it binds localised holes less deeply than our study in r²SCAN, by up to 2 eV in the widest gaps."}, "notes": ["An electron that might trap itself beside it wasn't sought.", "The remaining notes are on the crystal's structure and ground state.", "r²SCAN makes azides too stable beside N₂. So an azide can seem stable though the real one would release energy by giving off N₂.", "The gap in r²SCAN+rVV10 is typically 20 to 30% too narrow, by our tests."], "caution": "Some of these results are doubtful; see the notes after them.", "structure": {"cell": {"a": 12.65, "b": 3.493, "c": 19.871}, "sites": [["Ag", "4a", 0.1447, 0.1579, 0], ["Ag", "4a", 0.15, 0.7929, 0.3896], ["C", "4a", 0.1386, 0.6438, 0.6753], ["C", "4a", 0.1427, 0.3927, 0.7907], ["C", "4a", 0.1543, 0.9729, 0.1542], ["C", "4a", 0.1883, 0.7113, 0.6145], ["C", "4a", 0.1969, 0.9052, 0.2173], ["C", "4a", 0.1964, 0.4846, 0.7281], ["N", "4a", 0.0079, 0.6694, 0.0359], ["N", "4a", 0.0194, 0.2742, 0.8595], ["N", "4a", 0.0374, 0.3787, 0.7966], ["N", "4a", 0.0693, 0.305, 0.5036], ["N", "4a", 0.1101, 0.2265, 0.8917], ["N", "4a", 0.1491, 0.2803, 0.4725], ["N", "4a", 0.1889, 0.2986, 0.8491], ["N", "4a", 0.2103, 0.1219, 0.1032], ["H", "4a", 0.0558, 0.7122, 0.6817], ["H", "4a", 0.0734, 0.8957, 0.1426], ["H", "4a", 0.1461, 0.8384, 0.573], ["H", "4a", 0.1472, 0.7795, 0.2559]], "relaxed_in": "r²SCAN+rVV10", "starting_structure": "a measured one from the Crystallography Open Database"}, "values": {"stable_charges": null, "transition_levels": null}, "ground_state": {"method": "r²SCAN+rVV10", "program": "our DFT code", "energy_above_hull_meV_per_atom": 359, "magnetic_order": "none"}, "notes_on_the_results": {"notes": ["Charges from +2 to −2 were calculated, in a supercell of 240 atoms whose images lie 10.5 Å apart. There, at one mean-value k-point, away from Γ, VASP relaxed 15 defect structures with PBEsol, and then, with r²SCAN+rVV10, the best at each charge that the defect held. A relaxation stops, often at its first step in the second functional, once it is predicted to gain under 4 meV more in the first or 8 meV in the second, and that gain is counted. One that runs out of steps may have up to 50 meV left. The size correction (after Kumagai and Oba) uses a static permittivity taken as 4.9 to 6.0 by axis. In our DFT code's perturbation theory with r²SCAN a polar vibration is too near zero in frequency to fix the permittivity, and that vibration is taken as real and very soft. Of three sites it is on the one that is lowest at a charge of 0, by 0.81 and 1.13 eV in PBEsol. Its other charges were started only there, and on another site its levels may differ. Of the eight sites that N has, only three were calculated.", "VASP then ran HSE06 on four of the defect's structures and on the perfect cell, with the atoms held. Those are the states that were stable in r²SCAN or might become so, and the hybrid hasn't tested any other charge. The valence-band top is the perfect cell's highest level, moved by r²SCAN's step from its k-point to the true top, and the gap of 2.8 eV is HSE06's by our DFT code.", "Its levels in HSE06 aren't settled, since not every run finished soundly.", "Counting from the valence-band top, the study from r²SCAN+rVV10's energies, in the same gap, has (+1/0) at 0.77 eV. That study's energy at a charge of +1 isn't plain r²SCAN's, whose self-interaction tends to spread a carrier. The trapped hole's energy is taken from its orbital, as calculated in the same structure without that carrier.", "These further numbers aren't settled. By HSE06's own states, at +1 and 0, (+1/0) lies 0.46 eV above the valence-band top.", "The remaining notes are on the crystal's structure and ground state.", "Its volume ends 5% smaller than in the measured structure from which it began."]}, "run_times": {"this_property": ["Our DFT code, r²SCAN single point, 2 runs (80 atoms): 19 s (12 k-points) and 85 s (54 k-points) on 16 vCPUs (Intel Xeon).", "Our DFT code, r²SCAN single point with band energies, 3 runs (80 atoms): from 30 s (12 k-points, bands at 8 k-points) to 48 s (24 k-points, bands at 4 k-points) on 16 vCPUs (Intel Xeon), summing to 2.0 min.", "Our DFT code, HSE06 single point with band energies (80 atoms, 10 k-points, bands at 2 k-points): 6.5 min on 32 vCPUs (Intel Xeon).", "Our DFT code, r²SCAN DFPT Γ-point phonons, permittivity and Born charges with their ground state (80 atoms, 20 k-points, further k-points of its own for the field's response): 26 min on 16 vCPUs (Intel Xeon).", "pydefect, finite-size charge corrections, 29 runs: 3 to 51 s each on 4 vCPUs, summing to 7.9 min.", "Its runs, timed or not, include those on the perfect crystal, and the semilocal search for the defect's structures."]}}